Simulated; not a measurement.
{"formula": "TaS2", "space_group": "P6_3/mmc", "property": "optical response and colour of a metal", "method": {"name": "r²SCAN+rVV10", "program": "dft", "known_error": "In our tests on 21 metals, its reflectance near 633 nm missed the measured one by 4 percentage points in the median, but by 19 to 28 in copper, TiN and AuAl₂, and in an earlier test by 38 in VN."}, "notes": ["The spectrum is that of independent particles, without local fields or spin–orbit coupling. The free electrons' damping isn't calculated, but taken as 0.1 eV. The transitions between bands are smeared by 0.1 eV, and their lifetimes, which would smooth peaks and dips, are left out.", "A reflectance is a flat surface's at normal incidence, and the colour is that of its mirror reflection in daylight. They and ε are means over polarisations. The film is free-standing and has that mean ε, and the sunlight is AM1.5G. The sphere is far smaller than the wavelength, and a value for a range is a mean over photon energy.", "These are the figures of the magnetic order that is given, and can change much with that order. The plasma energy and colour can be far off if the moments are false. Local fields would change ε most for light polarised perpendicular to its layers.", "The lowest plasmon is taken as the first energy at which ε₁ rises through zero with an ε₂ under 2, or under 5 if that zero is sharp. The strongest peak of energy loss can lie far higher.", "The remaining notes are on the crystal's structure and ground state.", "The magnetic orders were compared without spin–orbit coupling, which is strong on Ta, and can change which is lowest."], "caution": "The crystal's structure or ground state is in some doubt; see the notes after the results.", "values": {"unscreened_plasma_energy_of_free_electrons_eV": 2.14, "least_unscreened_plasma_energy_over_polarisations_eV": 0.85, "polarisation_of_plasmon_and_onset": "across c", "lowest_plasmon_eV": 0.82, "interband_onset_eV": 1.57, "width_of_clear_window_above_plasmon_eV": 0.76, "reflectance_percent": {"450 nm": 27, "550 nm": 26, "633 nm": 25, "650 nm": 24}, "permittivity_at_633_nm": {"ε1": 8.4, "ε2": 2.4}, "interband_ε2": {"0.5 eV": 0.01, "0.75 eV": 0.06, "1 eV": 1.2, "1.25 eV": 2.2, "1.5 eV": 2.1, "2 eV": 2.4, "3 eV": 4.8, "5 eV": 8.8}, "colour_CIELAB": {"L*": 58, "a*": -1, "b*": -2, "C*": 2}, "sunlight_absorbed_by_an_opaque_piece_percent": 73, "daylight_through_a_10_nm_film_percent": 63, "width_of_hyperbolic_range_eV": 0.45, "absorption_of_a_small_sphere_in_water_um2_per_um3": {"400 to 700 nm": 5.2, "700 to 1350 nm": 2.6}, "mean_interband_ε2_from_800_to_2500_nm": 1.2}, "measured": ["Measured: plasma energy 2.98 eV (roughly, in the basal plane, from the integrated optical conductivity, on a single crystal).", "Measured: plasma energy 2.98 eV (single crystal, in the basal plane, in-plane reflectivity)."], "structure": {"cell": {"a": 3.326, "c": 13.351}, "sites": [["Ta", "2c", "1/3", "2/3", 0.25], ["S", "4e", 0, 0, 0.1334]], "relaxed_in": "r²SCAN+rVV10", "starting_structure": "a calculated one from the Materials Project"}, "ground_state": {"method": "r²SCAN+rVV10", "program": "dft", "energy_above_hull_meV_per_atom": 26, "magnetic_order": "ferromagnetic", "kind_of_order_is_decided_in_this_method": false}, "notes_on_the_results": {"notes": ["The free electrons' plasma energy is 2.14 eV (2.6 across c and 0.8 along c). The plasmon is given for light polarised across c, where the crystal conducts best. With the transitions between bands, the lowest plasmon lies at 0.82 eV, where that polarisation's ε₁ rises through zero and ε₂, with the free electrons' part, is 1.2. By axis, the lowest plasmons are: 0.82 eV across c and none under 8 eV (a zero at 0.26 eV is too damped) along c.", "Up to 8 eV, the mean ε₂ of the transitions between bands has a local peak of 10 at 5.4 eV. For light polarised across c, the ε₂ of the transitions between bands first reaches 1 at 1.57 eV. It stays under 1 from the plasmon up to 1.57 eV, which is a clear window of 0.76 eV.", "At 633 nm, by axis, ε is 11 + 2.3i across c and 3.9 + 2.6i along c. Depending on the polarisation, it reflects 29% across c and 16% along c, a contrast of 13 points.", "Between 0.5 and 5 eV, a small sphere of it in water absorbs with its most prominent peak at 0.71 eV, where its cross-section for each volume is 27 μm² per μm³ and ε is −3.2 + 1.8i for the polarisation that absorbs most. The sphere's plasmon needs ε₁ near −3.5 and a small ε₂.", "From 0.31 eV to 0.76 eV the crystal is hyperbolic: ε₁ is negative for one polarisation and positive for another, and in both larger in size than ε₂. The loss matters least at 0.48 eV, where ε is −18 + 5.7i across c and 6.6 + 0.62i along c. Its lower end is set by the positive ε₁, and just beyond it ε is 2.1 + 2.4i along c. Its upper end is set by the negative ε₁, and just beyond it ε is −1.2 + 1.4i across c.", "The remaining notes are on the crystal's structure and ground state.", "The crystal's relaxation moved far from the starting structure.", "The crystal lies 26 meV per atom above another structure of this formula, a measured one (COD 9007815) in space group P6_3/mmc too but with its atoms arranged differently.", "The magnetic order is undecided, since the lowest states are too close to rank with confidence. DFT often gives a metal weak moments that the real one lacks, so this one's may not be real.", "Spin–orbit coupling takes the ground state's largest spin moment from 0.31 to 0.18 μB."]}, "run_times": {"this_property": ["r²SCAN+rVV10 single point with independent-particle optics (6 atoms, 900 k-points, 47 empty bands, spin-polarised): 8.8 min on 4 vCPUs (AMD EPYC)."]}}